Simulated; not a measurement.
{"formula": "Ru2PdZn9", "space_group": "P4/mmm", "property": "electric field gradients and quadrupole couplings", "method": {"name": "r²SCAN", "program": "our DFT code", "known_error": "In our tests on 74 crystals, 83 quadrupole couplings of various elements lay typically 10% from the measured ones, and within 25% four times in five, though small ones can be far off."}, "notes": ["The gradients are for atoms at rest. Vzz is the tensor's principal value of largest size. A coupling is the size of eQVzz/h, for the isotope's tabulated quadrupole moment Q (Stone, IAEA, INDC(NDS)-0833, 2021). A site's number counts its element's sites in the structure's order.", "The gradient at Pd is what is left of large parts that cancel. In our repeats of gradients over 0.3 × 10²¹ V/m² that passed our other checks, our DFT code's and VASP's sizes differed by over a quarter at 3 of 36 sites of Pd and 12 of 55 of Pt."], "caution": "Some of these results are doubtful; see the notes after them.", "structure": {"cell": {"a": 3.762, "c": 11.487}, "sites": [["Ru", "2g", 0, 0, 0.339], ["Pd", "1a", 0, 0, 0], ["Zn", "1c", 0.5, 0.5, 0], ["Zn", "2e", 0, 0.5, 0.5], ["Zn", "2h", 0.5, 0.5, 0.3316], ["Zn", "4i", 0, 0.5, 0.1705]], "relaxed_in": "r²SCAN", "starting_structure": "a calculated one from the Alexandria database"}, "values": {"sites": {"Ru": {"Vzz_1e21_V_per_m2": -1.25, "asymmetry": 0.0, "isotope": "101Ru", "quadrupole_coupling_size_MHz": 13.9, "highest_NQR_line_MHz": 4.16}, "Pd": {"Vzz_1e21_V_per_m2": -0.81, "asymmetry": 0.0, "isotope": "105Pd", "quadrupole_coupling_size_MHz": 13.0, "highest_NQR_line_MHz": 3.89}, "Zn1": {"Vzz_1e21_V_per_m2": 0.56, "asymmetry": 0.0, "Vzz_axis": "along c", "isotope": "67Zn", "quadrupole_coupling_size_MHz": 1.66, "highest_NQR_line_MHz": 0.497}, "Zn2": {"Vzz_1e21_V_per_m2": 7.28, "asymmetry": 0.13, "Vzz_axis": "at right angles to c", "isotope": "67Zn", "quadrupole_coupling_size_MHz": 21.5, "highest_NQR_line_MHz": 6.43}, "Zn3": {"Vzz_1e21_V_per_m2": 5.65, "asymmetry": 0.0, "Vzz_axis": "along c", "isotope": "67Zn", "quadrupole_coupling_size_MHz": 16.7, "highest_NQR_line_MHz": 5.0}, "Zn4": {"Vzz_1e21_V_per_m2": 3.15, "asymmetry": 0.23, "Vzz_axis": "at right angles to c", "isotope": "67Zn", "quadrupole_coupling_size_MHz": 9.28, "highest_NQR_line_MHz": 2.75}}}, "ground_state": {"method": "r²SCAN", "program": "our DFT code", "energy_above_hull_meV_per_atom": 25, "magnetic_order": "none"}, "notes_on_the_results": {"notes": ["At Zn1, a coarser mesh of k-points changes the gradient by 8%.", "At Ru and Pd, a coarser mesh of k-points may change the gradient by up to a quarter, or by 0.04 × 10²¹ V/m² where it is small."]}, "run_times": {"this_property": ["Our DFT code, r²SCAN single point with electric field gradients (12 atoms, 1,152 k-points): 14 s on 16 vCPUs (AMD EPYC).", "Our DFT code, r²SCAN single point with electric field gradients (12 atoms, 588 k-points): 26 s on 4 vCPUs (AMD EPYC).", "Together these used 5.5 vCPU-minutes."]}}